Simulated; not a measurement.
{"formula": "Mg6InSn2", "space_group": "Immm", "property": "electric field gradients and quadrupole couplings", "method": {"name": "r²SCAN", "program": "dft", "known_error": "In our tests on 74 crystals, 83 quadrupole couplings of various elements lay typically 10% from the measured ones, and within 25% four times in five, though small ones can be far off."}, "notes": ["The gradients are for atoms at rest. Vzz is the tensor's principal value of largest size. A coupling is the size of eQVzz/h, for the isotope's tabulated quadrupole moment Q (Stone, IAEA, INDC(NDS)-0833, 2021). A site's number counts its element's sites in the structure's order.", "Spin–orbit coupling is left out, which can move the gradients at and beside In and Sn. In our tests it moved some heavy elements' by next to nothing, and Bi's in Bi₂Se₃ by over half."], "caution": "Some of these results are doubtful; see the notes after them.", "values": {"sites": {"Mg1": {"Vzz_1e21_V_per_m2": -0.13, "asymmetry": 0.15, "isotope": "25Mg", "quadrupole_coupling_size_MHz": 0.602, "highest_NQR_line_MHz": 0.18}, "Mg2": {"Vzz_1e21_V_per_m2": 0.11, "asymmetry": 0.87, "isotope": "25Mg", "quadrupole_coupling_size_MHz": 0.507, "highest_NQR_line_MHz": 0.137}, "In": {"Vzz_1e21_V_per_m2": 6.15, "asymmetry": 0.84, "Vzz_axis": "along a (towards a neighbouring In)", "isotope": "115In", "quadrupole_coupling_size_MHz": 115, "highest_NQR_line_MHz": 18.0}, "Sn": {"Vzz_1e21_V_per_m2": -8.96, "asymmetry": 0.92}}}, "structure": {"cell": {"a": 3.295, "b": 9.541, "c": 13.113}, "sites": [["Mg", "4g", 0, 0.3345, 0], ["Mg", "8l", 0, 0.3359, 0.3335], ["In", "2a", 0, 0, 0], ["Sn", "4i", 0, 0, 0.3344]], "relaxed_in": "r²SCAN", "starting_structure": "a calculated one from the Alexandria database"}, "ground_state": {"method": "r²SCAN", "program": "dft", "energy_above_hull_meV_per_atom": 131, "magnetic_order": "none"}, "notes_on_the_results": {"notes": ["At In, a coarser mesh of k-points changes the gradient by 8%.", "By Löwdin's projections, In's p orbital along the axis of Vzz holds 0.84 electrons, and the two across it 1.20 each on average. These counts move charge from anions to cations, so they compare only between sites with like neighbours, and to about 0.03 electron. In our tests such counts followed large changes of a gradient, but not always those of about 10%.", "At Mg1, Mg2 and Sn, a coarser mesh of k-points may change the gradient by up to a quarter, or by 0.04 × 10²¹ V/m² where it is small.", "Where the asymmetry is near 1, Vzz's sign and axis say little."]}, "run_times": {"this_property": ["r²SCAN single point with electric field gradients, 2 runs (9 atoms): 11 s (1,029 k-points) and 22 s (2,187 k-points) on 16 vCPUs (AMD EPYC).", "r²SCAN single point (9 atoms, 432 k-points): 21 s on 4 vCPUs (AMD EPYC).", "Together these used 10 vCPU-minutes."]}}